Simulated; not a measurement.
{"formula": "CdSe", "space_group": "P6_3mc", "property": "relaxed structure and ground state", "method": {"name": "RPBE", "program": "dft", "in_general": "The crystal is relaxed with density functional theory in a plane-wave PAW code, using RPBE, a GGA functional, with spin. DFT starts from a learned potential's guess (PET-MAD or PET-OMat) where that lies near the starting structure, and from the starting structure too where the guess goes far. A few collinear magnetic orders are tried wherever a moment survives, and the relaxation keeps the starting symmetry unless such an order lowers it. All this is at 0 K, for perfectly ordered crystals, without zero-point energy, spin–orbit coupling, a Hubbard U or long-range dispersion forces."}, "values": {"volume_Å3_per_atom": 31.04, "density_g_per_cm3": 5.12, "formation_energy_eV_per_atom": -0.629, "band_gap_eV": 0.62, "least_direct_gap_eV": 0.62, "magnetic_order": "none"}, "structure": {"cell": {"a": 4.445, "c": 7.254}, "sites": [["Cd", "2b", "1/3", "2/3", 0], ["Se", "2b", "1/3", "2/3", 0.3759]], "relaxed_in": "RPBE", "starting_structure": "a measured one from the Crystallography Open Database", "before_relaxation": {"space_group": "P6_3mc", "cell": {"a": 4.299, "c": 7.01}, "sites": [["Cd", "2b", "1/3", "2/3", 0], ["Se", "2b", "1/3", "2/3", 0.3768]]}}, "measured": ["Measured at an unlisted temperature: a = 4.299 Å and c = 7.010 Å (Freeman et al., Acta Crystallographica A, 1977; COD 9016056). The relaxed volume is 10.6% larger. In the measured cell, the relaxed fractional coordinates put every atom within 0.01 Å of its measured place."], "notes_on_the_results": {"notes": ["Relaxed CdSe: space group P6_3mc, 4 atoms in the primitive cell, 31.04 Å³ per atom, 5.12 g/cm³", "Neighbours: Cd has 4 Se (3 at 2.72 and 1 at 2.73 Å) [CdSe₄ tetrahedron]. Se has 4 Cd (3 at 2.72 and 1 at 2.73 Å).", "Formation energy: −0.629 eV per atom, from hcp Cd (space group P6_3/mmc) and trigonal Se (space group P3_121).", "Magnetism: no moments survive from a start with parallel spins.", "Band gap (RPBE): 0.62 eV, direct, at Γ."]}, "run_times": {"this_calculation": ["RPBE single point, 3 runs (4 atoms): from 4 s (600 k-points) to 8 s (405 k-points) on 4 vCPUs (Intel Xeon), summing to 18 s.", "RPBE relaxation (4 atoms, 196 k-points, 5 steps): 11 s on 4 vCPUs (Intel Xeon).", "RPBE single point with band energies, 2 runs (4 atoms, 245 k-points): 3 s (bands at 3 k-points) and 7 s (bands at 95 k-points) on 4 vCPUs (Intel Xeon).", "Together these used 2.6 vCPU-minutes."]}}